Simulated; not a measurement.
{"formula": "Ag2MgGeS4", "space_group": "Pmn2_1", "property": "Seebeck coefficient against doping and temperature", "of": {"carriers": "holes"}, "method": {"name": "Boltzmann equation at a constant relaxation time, on r²SCAN's bands with spin–orbit coupling", "program": "The DFT code and BoltzTraP2 26.3.1", "known_error": "In our only tests with gaps over 1 eV in r²SCAN, on three oxides and TiCoSb, whose gaps reach 2.2 eV, it fell short of all 14 measured coefficients, typically by a third."}, "notes": ["BoltzTraP2 interpolated the bands from 116 k-points that symmetry leaves distinct, and misses further points near the edges by about 1 meV.", "Each mass is that of one parabolic band with as many holes and the same conductivity or Seebeck coefficient.", "The values without an axis are for grains of all orientations side by side.", "While one sign of carrier conducts, the coefficient depends on how the relaxation time changes with energy, and not on its length. The second set of values has scattering in proportion to the density of states, which in doped crystals missed measurements by more, nearly always falling short, and sometimes had the wrong sign.", "The highest power factor is sought among the dopings of 10¹⁷ to 10²¹ per cm³ that give the coefficient the carriers' own sign, and leave the Fermi level within 0.5 eV of the gap.", "Doping only moves the Fermi level in the static crystal's bands, which is crude at 10²¹ per cm³. Phonon drag and polarons are left out, and whether the crystal can be so doped or so heated isn't calculated.", "The remaining notes are on the crystal's structure and ground state.", "r²SCAN puts Cu's and Ag's filled d levels too high, so such a compound's gap is typically 0.6 to 1.1 eV too narrow, and can close."], "caution": "Some of these results are doubtful; see the notes after them.", "structure": {"cell": {"a": 7.688, "b": 7.071, "c": 6.581}, "sites": [["Ag", "4b", 0.2413, 0.174, 0], ["Mg", "2a", 0, 0.3541, 0.4787], ["Ge", "2a", 0, 0.6713, 0.9849], ["S", "2a", 0, 0.3826, 0.8527], ["S", "2a", 0, 0.6659, 0.3224], ["S", "4b", 0.2366, 0.8291, 0.8824]], "relaxed_in": "r²SCAN", "starting_structure": "a calculated one from the Alexandria database"}, "values": {"net_doping_per_cm3": [1e+18, 1e+19, 1e+20, 1e+21], "seebeck_coefficient_microvolt_per_K": {"300 K": [573, 376, 196, 72], "600 K": [684, 486, 293, 123], "900 K": [737, 539, 342, 156]}, "seebeck_coefficient_with_scattering_by_density_of_states_microvolt_per_K": {"300 K": [494, 298, 120, 31], "600 K": [603, 405, 215, 69], "900 K": [660, 469, 274, 103]}, "seebeck_coefficient_by_axis_microvolt_per_K": {"a": {"300 K": [568, 372, 194, 73], "600 K": [684, 486, 293, 125], "900 K": [737, 539, 342, 155]}, "b": {"300 K": [595, 398, 212, 79], "600 K": [697, 499, 304, 129], "900 K": [747, 549, 352, 164]}, "c": {"300 K": [580, 384, 201, 58], "600 K": [676, 478, 284, 106], "900 K": [730, 532, 335, 152]}}, "conductivity_over_relaxation_time_1e18_per_ohm_m_s": {"300 K": [0.024, 0.24, 2.3, 17], "600 K": [0.019, 0.19, 1.9, 16], "900 K": [0.016, 0.16, 1.5, 13]}, "conductivity_over_relaxation_time_by_axis_1e18_per_ohm_m_s": {"a": {"300 K": [0.055, 0.55, 5.1, 38], "600 K": [0.043, 0.43, 4.1, 35], "900 K": [0.035, 0.35, 3.5, 30]}, "b": {"300 K": [0.0071, 0.071, 0.71, 6.1], "600 K": [0.0064, 0.064, 0.63, 5.6], "900 K": [0.0055, 0.055, 0.55, 4.9]}, "c": {"300 K": [0.011, 0.11, 1.0, 7.8], "600 K": [0.0084, 0.084, 0.82, 6.4], "900 K": [0.0066, 0.066, 0.65, 5.4]}}, "undoped_seebeck_coefficient_microvolt_per_K": {"900 K": -597}, "undoped_seebeck_coefficient_with_scattering_by_density_of_states_microvolt_per_K": {"900 K": -840}, "undoped_seebeck_coefficient_by_axis_microvolt_per_K": {"a": {"900 K": -366}, "b": {"900 K": -776}, "c": {"900 K": -764}}, "undoped_conductivity_over_relaxation_time_1e18_per_ohm_m_s": {"900 K": 0.00054}, "undoped_conductivity_over_relaxation_time_by_axis_1e18_per_ohm_m_s": {"a": {"900 K": 0.00069}, "b": {"900 K": 0.00044}, "c": {"900 K": 0.00048}}, "undoped_carriers_of_each_sign_per_cm3": {"900 K": 5200000000000000.0}, "fermi_level_below_the_valence_band_top_eV": {"300 K": [-0.11, -0.05, 0.02, 0.15], "600 K": [-0.28, -0.16, -0.04, 0.13], "900 K": [-0.48, -0.3, -0.12, 0.09]}, "conductivity_mass_in_electron_masses": {"300 K": [1.2, 1.2, 1.2, 1.6], "600 K": [1.5, 1.5, 1.5, 1.8], "900 K": [1.8, 1.8, 1.8, 2.1]}, "seebeck_mass_in_electron_masses": {"300 K": [1.8, 1.9, 2.0, 2.5], "600 K": [2.2, 2.2, 2.2, 2.3], "900 K": [2.2, 2.2, 2.2, 2.2]}, "highest_power_factor_over_relaxation_time_1e10_W_per_m_K2_s": {"300 K": 11, "600 K": 25, "900 K": 33}, "doping_at_that_power_factor_per_cm3": {"300 K": 4e+20, "600 K": 6e+20, "900 K": 8e+20}, "seebeck_coefficient_at_that_power_factor_microvolt_per_K": {"300 K": 117, "600 K": 157, "900 K": 174}, "gap_of_these_bands_eV": 1.53}, "ground_state": {"method": "r²SCAN", "program": "dft", "energy_above_hull_meV_per_atom": 8, "magnetic_order": "none"}, "notes_on_the_results": {"notes": ["The bands have a gap of 1.53 eV, against a gap of 1.53 eV without spin–orbit coupling.", "Within 0.3 eV of their top, the valence bands have maxima at Γ (one valley) and at Γ (one valley, 0.05 eV lower).", "The undoped values hang on the gap, and the coefficient above all on the assumption that electrons and holes have the same relaxation time. At 900 K they hold only for a perfect crystal, since a real one's defects can outnumber so few carriers. At 900 K the coefficient can be tens of μV/K off, since the sums count no state over 18 kT from the Fermi level. At 300 and 600 K the gap is too wide for the sums to give them."]}, "run_times": {"this_property": ["r²SCAN+SOC single point with band energies, 3 runs (16 atoms, 36 k-points): from 23 s (bands at 30 k-points) to 67 s (bands at 78 k-points) on 16 vCPUs (AMD EPYC), summing to 2.0 min.", "BoltzTraP2, band interpolation and Boltzmann transport (16 atoms, 20 bands, 116 irreducible k-points): 4 s on 4 vCPUs (AMD EPYC).", "BoltzTraP2, band interpolation and search for valleys (16 atoms, 20 bands, 116 irreducible k-points): 2 s on 4 vCPUs (AMD EPYC).", "Together these used 33 vCPU-minutes."]}}